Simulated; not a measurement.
{"formula": "K5IrO6", "space_group": "C2/m", "property": "refractive index and optical absorption", "method": {"name": "r²SCAN by independent particles, moved to HSE06's gap, without excitons, local fields, phonons or spin–orbit coupling", "program": "dft", "known_error": "We have no test on magnets, and in our tests on 54 other crystals with direct gaps over 1.2 eV, it missed the refractive index measured below the gap by 3% on average."}, "notes": ["Spin–orbit coupling, which is left out, may change the gap and this spectrum.", "The onsets share the error of HSE06's gap. In our one test on a magnet of a 4d or 5d metal HSE06's gap was about 2 eV wider than the measured one, and in 44 magnetic insulators of 3d metals it missed by 0.7 eV on average.", "The remaining notes are on the crystal's structure and ground state.", "The magnetic orders were compared without spin–orbit coupling, which is strong on Ir, and can change which is lowest.", "r²SCAN can choose the wrong magnetic order, or give one to a crystal that really has none."], "caution": "Some of these results are doubtful; see the notes after them.", "structure": {"cell": {"a": 6.342, "b": 10.876, "c": 6.154, "beta": 110.34}, "sites": [["K", "2a", 0, 0, 0], ["K", "4g", 0, 0.3312, 0], ["K", "4h", 0, 0.166, 0.5], ["Ir", "2d", 0, 0.5, 0.5], ["O", "4i", 0.3185, 0, 0.6897], ["O", "8j", 0.1892, 0.3743, 0.695]], "relaxed_in": "r²SCAN", "starting_structure": "a calculated one from the Alexandria database"}, "values": {"refractive_index_at_long_wavelengths": 2.45, "electronic_permittivity": 6.03, "refractive_index_at_589_nm": 2.08, "refractive_index_at_589_nm_by_polarisation": {"at 40° from c": 1.57, "at 38° from b": 2.13, "at 45° from a": 2.44}, "birefringence_at_long_wavelengths": 0.507, "birefringence_at_589_nm": 0.869, "abbe_number": null, "onset_of_direct_absorption_at_1_per_μm_eV": 1.39, "onset_above_band_gap_eV": 0.02, "onset_of_direct_absorption_at_10_per_μm_eV": 1.39, "direct_absorption_at_589_nm_per_μm": 0.18, "efficiency_of_an_ideal_solar_cell_0.5_μm_thick_by_direct_absorption_percent": 24.7}, "ground_state": {"method": "r²SCAN", "program": "dft", "energy_above_hull_meV_per_atom": 0, "magnetic_order": "antiferromagnetic"}, "notes_on_the_results": {"notes": ["Every transition is moved up by 1.18 eV, which makes the least direct gap 1.39 eV, as in HSE06. The band gap in HSE06 is 1.36 eV, and without phonons nothing is absorbed between the two.", "The transition across r²SCAN's least direct gap is weak: its Kane energy 2|p|²/m is 0.05 eV, as a mean over polarisations. That is summed over the 2 transitions within about 0.03 eV of the lowest. No transition at that point up to 3.0 eV higher has a mean Kane energy of 1 eV. But absorption is strong just above that gap, so the transition across the least direct gap doesn't describe the edge.", "The polarisations' onsets lie close together: their spread, from where one reaches 1 per μm to where all do, is 0.01 eV.", "Up to 8 eV, the mean ε₂, smoothed by 0.1 eV, has 7 peaks, of which the lowest in energy and the most prominent are 13 at 1.4 eV, 2.2 at 2.3 eV, 10 at 3.4 eV and 4.3 at 7.0 eV.", "Light of 589 nm lies above the direct gap, so the index there is the real part of a complex one, which we haven't tested and which can change fast with the wavelength. The mean index rises by 0.5711 from 656 to 486 nm, for an Abbe number of 1.9, which doesn't count, since the crystal absorbs at or near those wavelengths.", "Sunlight (AM1.5G) offers 34.2 mA/cm² above the band gap of 1.36 eV, of which a film 500 nm thick on a mirror, with no reflection at its front, absorbs 25.3. With only the radiative loss of a perfect absorber with that gap, a film's efficiency would be 24.7%. That is as uncertain as the absorption near the edge.", "The shift exceeds the gap that it corrects, so the strength of the absorption near the edge is uncertain. Where that absorption is strong, the index is uncertain too, even at long wavelengths. In a magnet one shift for all transitions is crude, and those within an ion's own shell, which colour many such crystals, are missing. Its magnetic order, with its orbitals, has less symmetry than the given structure, and so adds to any difference between polarisations. Domains, or warmth, would average that part out. If p, d or f levels of Ir form a band edge, spin–orbit coupling mixes them, which can brighten a weak or forbidden transition, though not one that parity forbids.", "HSE06 can hold up moments and open a false gap in a compound of a 4d or 5d metal that is really a metal, as many ruthenates and molybdates are.", "The remaining notes are on the crystal's structure and ground state.", "In its magnetic order, a distortion strains the crystal by up to 0.4% and shifts atoms by up to 0.05 Å, which is averaged out in the structure that is given.", "Without a U, the gap in r²SCAN of a compound with moments on an open d shell can be several times too narrow."]}, "run_times": {"this_property": ["HSE06 single point with band energies (24 atoms, 24 k-points, bands at 10 k-points, spin-polarised): 81 s on 16 vCPUs (AMD EPYC).", "r²SCAN single point with independent-particle optics (24 atoms, 108 k-points, 189 bands, k·p interpolation between the k-points, spin-polarised): 62 s on 16 vCPUs (AMD EPYC).", "r²SCAN single point with independent-particle optics (24 atoms, 108 k-points, 1 k-point for the optics, 39 empty bands, spin-polarised): 1.9 min on 16 vCPUs (Intel Xeon).", "Together these used 69 vCPU-minutes."]}}